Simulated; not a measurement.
{"title": "H₂O replacing H on (*Ge)(*GeH)₂GeH, with a second H₂O as the proton's relay, on Ge(110), with one H on each top Ge atom", "sort": "exchange of an end group", "process": "chemical etching, by neutral molecules or atoms in a vacuum, with no ions, light or solvent", "equation": "(*Ge)(*GeH)₂GeH + H₂O(g) + H₂O(g) → (*Ge)(*GeH)₂Ge(OH) + H₂(g) + H₂O(g)", "notation": "A star marks an atom that is bound to the rest of the solid, a dot a dangling bond, and (g) one molecule or atom in the gas.", "surface": "Ge(110), with one H on each top Ge atom.", "molecules": ["H₂O, water"], "series": [{"series": "A molecule breaks one of a surface atom's bonds (the proton's relay: H₂O; the surface: Ge(110), with one H on each top Ge atom; the site: 1; the bond: to H; the atom's end groups: H; the atom's bonds to the solid: 3)", "what_changes": "the etchant", "here": "H₂O"}, {"series": "A molecule breaks one of a surface atom's bonds (the etchant: H₂O; the surface: Ge(110), with one H on each top Ge atom; the site: 1; the bond: to H; the atom's end groups: H; the atom's bonds to the solid: 3)", "what_changes": "the proton's relay", "here": "H₂O"}, {"series": "A molecule breaks one of a surface atom's bonds (the etchant: H₂O; the proton's relay: H₂O; the atom's end groups: H; the atom's bonds to the solid: 3; the kind of bond: an end group's)", "what_changes": "the surface and its site", "here": "Ge(110), with one H on each top Ge atom; site 1; (*Ge)(*GeH)₂GeH; bond to H"}], "method": {"slab": "The slab was cut from the bulk crystal, with 5 atomic layers and an H-capped back. The lowest layer and its H are held. For this record DFT relaxed all but the 24 held atoms of the slab's 84 (Ge₆₀H₂₄), in a periodic cell of 12.00 by 11.31 Å at 90° (1.36 nm²) that is 27.5 Å high. The cell's sides and the held atoms' places were set beforehand, with our DFT code, another plane-wave PAW code.", "dft": "Plane-wave PAW DFT in VASP 6.6.1, with a cutoff of 500 eV, a 2×2 mesh of k-points shifted from Γ by 0.5 and 0.5 of a step, Gaussian smearing of 0.01 eV and a dipole correction. Each gas is one molecule in a box, at the same cutoff. The PAW datasets are VASP's Ge_GW, Ge_d, H_GW and O_GW_new, whose projectors are applied in real space on slabs. Of an element's two, the one with the d shell as valence is for its atoms in the bonds that the search named, those that leave, those bound to N, O or F before the step, and a gas's. Structures were converged on r²SCAN+rVV10's own forces, to 0.045 eV/Å unless a doubt says otherwise, by our optimiser, in which a learned potential only chooses the next point. Each energy is then a single point from a fresh start, with its total moment held at a whole number. Where a closed shell on a slab had orbitals that polarise easily, or a narrow gap, a start with opposed moments was tried too, and a triplet if that won, if the gap was narrow or, in r²SCAN+rVV10, if one atom had filled and empty levels close together. A molecule with a small gap was tried at other total moments. Other methods began from r²SCAN+rVV10's moments, and on a slab kept an open shell's total. The lowest state is given, and that search can miss a lower one. The values in HSE06-D3(BJ), rev-vdW-DF2 and RPBE are such single points on r²SCAN+rVV10's structures, and not those methods' own minima or saddles. RPBE has no dispersion term, so can put a state that dispersion binds, as it does a large adsorbed molecule, far too high. Short launches in RPBE start each run, seed its spins, and print the charges of r²SCAN+rVV10's orbitals, which they then hold still. Their energies and forces, of which VASP can warn, aren't used. HSE06's exact exchange is on VASP's coarser grid (PRECFOCK = Fast), which by an estimate puts about 1% of such cases off by 0.02 to 0.05 eV, or over 10% of a small value.", "search": "Paths were searched with the potential PET-MAD (PET-MAD-S 1.6, learned from r²SCAN without spin), with D3(BJ) added. From 1 choice of reacting atoms it relaxed 179 poses with the bonds half made, tried to climb from 26 of them to saddles, and drove the bonds from 16 other starts, and found 42 paths, repeats included. 8 of the lowest paths were then tried in DFT. The record gives one that runs downhill from the gas if there is one, and otherwise the lowest, preferring those without side reactions. Each saddle has a negative curvature in DFT, and was followed down on both sides. A lower path, or another reaction altogether, may exist. Any barrier between the gas and the path's start wasn't searched for in DFT. Beside those counts, a second search from 39 new starts, with another learned potential, offered DFT two further paths. The lowest product was also sought by a second search, from new starts.", "clusters": "A value “on a cluster” is the slab's in HSE06-D3(BJ), plus the named method's less HSE06-D3(BJ)'s on H14Ge4O2, which is cut from each structure around the reacting atoms, with H on its 7 cut bonds. A gas is its own cluster. Those runs are PySCF's, all-electron and scalar-relativistic (X2C), with density fitting and no counterpoise correction. The functionals are in x2c-TZVPPall with added diffuse functions, and the VV10 and rVV10 terms are evaluated on densities that were converged without them. CCSD(T) is on restricted Hartree–Fock orbitals in x2c-TZVPPall, with a frozen core, and without the empty natural orbitals that MP2 and HSE06 hardly fill. MP2 adds those orbitals and the step to x2c-QZVPPall with diffuse functions, without extrapolating. Whatever the cluster leaves out, such as most of a molecule's binding by dispersion, stays the hybrid's. As a test of the cut, the change from r²SCAN+rVV10 to HSE06-D3(BJ) in the barrier differs by 0.02 eV between cluster and slab, or 1% of that value. In six steps of deposition, ωB97M-V's values on a cluster lay a mean 0.07 eV (6%) from its values on the whole slab in our DFT code, mostly binding more, and 0.19 eV (25%) for one adsorption.", "zero_point_terms": "They are harmonic, from the vibrations of 13 atoms at and around the reacting bonds, with all the others held. DFT's are from central differences of 0.03 Å, which soften the turning of an X–H, so that a free H₂'s or HF's reads up to about 200i cm⁻¹. "}, "known_errors": ["Where 17 saddles from the same search were set against experiments, mostly for small molecules on silicon and metals, r²SCAN+rVV10's energy from the gas was off by 0.38 eV on average (70% of their mean size), and too low in 16. Against seven measured activation energies of eliminations from silanes, halodisilanes and germanes in the gas, r²SCAN+rVV10 with zero-point terms was off by 0.18 eV on average (8%), and missed our mark on the changes between like reactions (0.28 eV off, or about 100% of their mean size). On those molecules ωB97M-V (7%) and CCSD(T) (5%) met our marks. The highest step of one atom's removal didn't predict the measured activation energies of eight whole etches of Si and SiO₂, and missed our mark. Three of those, all by halogens or their atoms, had a stage for which no path to a stable product was found, and the other five were off by 0.8 eV on average (about 80%). These checks, and any counts of repeated searches, are from calculations in our DFT code, another code. The quickest 26 of 28 steps that were searched afresh in both codes had the same sort of outcome, though in one a search found only a part of the path. Their r²SCAN+rVV10 barriers and other energies differed by a mean 0.018 eV (under 2%), and by at most 0.05 eV but for two reaction energies (0.13 and 0.28 eV), whose searches probably found different products. The other 2 weren't compared.", "In a random 44 steps with a whole barrier, a harder search from another seed moved that by a mean 0.04 eV (3%), and lowered no highest saddle by over 0.05 eV, but in two it found only a barrier 0.3 or 0.5 eV (5 or 48%) higher. Of eight with a partial or stray path, it lowered one by 1.05 eV (75% of those barriers' mean). Of 11 with no barrier, it gave a saddle in one. ", "Energies are electronic ones, extrapolated to no smearing, with no zero-point, thermal or entropy terms and no spin–orbit coupling. They hold for this slab and coverage, and the slab's size wasn't varied for this case."], "reacting_bonds": {"mechanism_searched": "The reacting Ge atom gains OH, and the H atom from which it parts gains H. The proton goes by way of a second H₂O, which takes it and gives up one of its own.", "site_and_mechanism": "by a relay", "bonds_to_form": ["Ge49–O85", "O88–H86", "H73–H89"], "bonds_to_break": ["O85–H86", "O88–H89", "Ge49–H73"]}, "outcome": "One saddle was found on the path.", "values": [{"quantity": "barrier", "definition": "The energy of the saddle less that of the path's start.", "eV": {"r²SCAN+rVV10": 1.61, "CCSD(T) on a cluster": 2.18, "HSE06-D3(BJ)": 1.8, "rev-vdW-DF2": 1.52, "RPBE": 1.87, "ωB97M-V on a cluster": 2.03}, "agreement": "The slab's 3 methods with dispersion span 0.28 eV, or 17% of r²SCAN+rVV10's value.", "zero_point_term_to_add_eV": {"r²SCAN+rVV10": -0.11}}, {"quantity": "saddle's energy from the gas", "definition": "The energy of the saddle less that of the reactants apart. It's negative where the saddle lies below the gas's level.", "eV": {"r²SCAN+rVV10": 1.08, "CCSD(T) on a cluster": 1.74, "HSE06-D3(BJ)": 1.31, "rev-vdW-DF2": 1.01, "RPBE": 1.74, "ωB97M-V on a cluster": 1.57}, "agreement": "The slab's 3 methods with dispersion agree on the sign, and span 0.30 eV, or 28% of r²SCAN+rVV10's value. RPBE, without dispersion, has the same sign as r²SCAN+rVV10.", "zero_point_term_to_add_eV": {"r²SCAN+rVV10": 0.01}}, {"quantity": "reverse barrier", "definition": "The energy of the saddle less that of the path's end.", "eV": {"r²SCAN+rVV10": 1.55, "CCSD(T) on a cluster": 2.07, "HSE06-D3(BJ)": 1.63, "rev-vdW-DF2": 1.52, "RPBE": 1.73, "ωB97M-V on a cluster": 1.94}, "agreement": "The slab's 3 methods with dispersion span 0.11 eV, or 7% of r²SCAN+rVV10's value.", "zero_point_term_to_add_eV": {"r²SCAN+rVV10": 0.04}}, {"quantity": "adsorption energy", "definition": "The energy of the path's start less that of the reactants apart. It's negative where the gas binds, before it reacts. Only places near the reacting sites were searched.", "eV": {"r²SCAN+rVV10": -0.53, "CCSD(T) on a cluster": -0.44, "HSE06-D3(BJ)": -0.5, "rev-vdW-DF2": -0.51, "RPBE": -0.13, "ωB97M-V on a cluster": -0.45}, "agreement": "The slab's 3 methods with dispersion agree on the sign, and span 0.03 eV, or 6% of r²SCAN+rVV10's value. RPBE, without dispersion, has the same sign as r²SCAN+rVV10.", "zero_point_term_to_add_eV": {"r²SCAN+rVV10": 0.12}}, {"quantity": "reaction energy", "definition": "The energy of the products apart less that of the reactants apart. It's negative where the step releases energy. The surface after was relaxed from this path's end, and may not be in its lowest form.", "eV": {"r²SCAN+rVV10": -0.05, "CCSD(T) on a cluster": 0.05, "HSE06-D3(BJ)": 0.09, "rev-vdW-DF2": -0.1, "RPBE": 0.1, "ωB97M-V on a cluster": 0.04}, "agreement": "The slab's 3 methods with dispersion disagree on the sign, and span 0.19 eV. RPBE, without dispersion, has the opposite sign to r²SCAN+rVV10. CCSD(T) on a cluster has the opposite sign to r²SCAN+rVV10. ωB97M-V on a cluster has the opposite sign to r²SCAN+rVV10.", "zero_point_term_to_add_eV": {"r²SCAN+rVV10": -0.15}}, {"quantity": "reaction energy before anything leaves", "definition": "The energy of the path's end less that of the reactants apart.", "eV": {"r²SCAN+rVV10": -0.47, "CCSD(T) on a cluster": -0.33, "HSE06-D3(BJ)": -0.32, "rev-vdW-DF2": -0.5, "RPBE": 0.01, "ωB97M-V on a cluster": -0.36}, "agreement": "The slab's 3 methods with dispersion agree on the sign, and span 0.18 eV, or 38% of r²SCAN+rVV10's value.", "zero_point_term_to_add_eV": {"r²SCAN+rVV10": -0.03}}, {"quantity": "desorption energy of what leaves", "definition": "The energy of the products apart less that of the path's end. It includes the surface's relaxation afterwards, and no barrier to it was searched for.", "eV": {"r²SCAN+rVV10": 0.41, "CCSD(T) on a cluster": 0.38, "HSE06-D3(BJ)": 0.41, "rev-vdW-DF2": 0.4, "RPBE": 0.09, "ωB97M-V on a cluster": 0.41}, "agreement": "The slab's 3 methods with dispersion agree on the sign, and span 0.01 eV, or 2% of r²SCAN+rVV10's value. RPBE, without dispersion, has the same sign as r²SCAN+rVV10.", "zero_point_term_to_add_eV": {"r²SCAN+rVV10": -0.12}}], "rate_constants": {"about": "log₁₀ of rates in s⁻¹ over one saddle at one site, by harmonic transition-state theory. Each takes its method's energies, and r²SCAN+rVV10's quantum vibrations of the atoms that the zero-point terms cover, with those under 50 cm⁻¹ raised to that. The spread is that of the methods with dispersion. It isn't the whole error, since tunnelling, other paths, anharmonic motion and the other atoms' entropy are left out. None is given where a barrier is too low for the theory, or from a molecule that the method binds by under 3kT. They haven't been checked against measurements, and aren't rates of growth or etching.", "tables": [{"of": "From the path's start over the saddle. The molecule can desorb instead, so this doesn't rank gases by how readily they react.", "rates": [{"celsius": 25, "log10_per_second": {"r²SCAN+rVV10": -14.8, "CCSD(T) on a cluster": -24.3, "HSE06-D3(BJ)": -17.9, "rev-vdW-DF2": -13.2, "RPBE": null, "ωB97M-V on a cluster": -21.8}, "spread_in_decades": 11.1}, {"celsius": 250, "log10_per_second": {"r²SCAN+rVV10": -4.4, "CCSD(T) on a cluster": -9.8, "HSE06-D3(BJ)": -6.2, "rev-vdW-DF2": -3.5, "RPBE": null, "ωB97M-V on a cluster": -8.4}, "spread_in_decades": 6.3}, {"celsius": 600, "log10_per_second": {"r²SCAN+rVV10": 1.0, "CCSD(T) on a cluster": -2.2, "HSE06-D3(BJ)": 0.0, "rev-vdW-DF2": 1.6, "RPBE": null, "ωB97M-V on a cluster": -1.4}, "spread_in_decades": 3.8}]}, {"of": "Backwards from the path's end over the saddle. The molecule can desorb instead, so this doesn't rank gases by how readily they react.", "rates": [{"celsius": 25, "log10_per_second": {"r²SCAN+rVV10": -16.9, "CCSD(T) on a cluster": -25.8, "HSE06-D3(BJ)": -18.2, "rev-vdW-DF2": -16.4, "RPBE": null, "ωB97M-V on a cluster": -23.5}, "spread_in_decades": 9.4}, {"celsius": 250, "log10_per_second": {"r²SCAN+rVV10": -6.2, "CCSD(T) on a cluster": -11.3, "HSE06-D3(BJ)": -7.0, "rev-vdW-DF2": -6.0, "RPBE": null, "ωB97M-V on a cluster": -10.0}, "spread_in_decades": 5.3}, {"celsius": 600, "log10_per_second": {"r²SCAN+rVV10": -0.8, "CCSD(T) on a cluster": -3.8, "HSE06-D3(BJ)": -1.3, "rev-vdW-DF2": -0.6, "RPBE": null, "ωB97M-V on a cluster": -3.1}, "spread_in_decades": 3.2}]}]}, "notes": ["A separate search over sites and conformers found no product of this equation alone that lies more than 0.05 eV below this path's."], "states": {"about": "All of these are r²SCAN+rVV10's, unless a key names another method. An atom's number is its place in the cell, and a bonded neighbour is any atom within about 1.3 times the sum of the covalent radii, which at a saddle can be a mere contact. Energies count from the surface before the step, with any arriving gas far away. An imaginary wavenumber is from DFT's curvature along a direction that the optimiser's model gave, so its size is roughly a lower limit. Stiff vibrations are the harmonic ones above 1300 cm⁻¹, of the atoms around the reacting bonds alone. A slab's gap and edges are those of the whole thin slab at its k-points, surface states and underside included, so they aren't the material's own. Those points omit Γ, so they can overstate even the slab's gap, and serve only to compare states. Where a molecule has no bound empty level, its LUMO is a state of its box. The dipole is the whole cell's, and is positive where its positive end is on top. Bader's charges are left out where their basins were doubtful, and on a slab with covalent bonds between like atoms, where their signs can mislead. Hirshfeld's are on another scale, and are usually several times smaller. ", "in_order": [{"state": "the surface before the step", "is": "a minimum", "lengths_Å": {"Ge49–H73": 1.54}, "stiff_vibrations_per_cm": [2040, 2063, 2066], "bonded_neighbours_Å": {"Ge49": "H73 1.54, Ge57 2.43, Ge55 2.43, Ge45 2.44", "H73": "Ge49 1.54"}, "hirshfeld_charges_e": {"Ge49": 0.06, "H73": -0.06}, "gap_eV": {"r²SCAN+rVV10": 2.13, "HSE06-D3(BJ)": 2.47}, "band_edges_from_the_vacuum_eV": {"r²SCAN+rVV10": {"highest_filled": -4.97, "lowest_empty": -2.84}, "HSE06-D3(BJ)": {"highest_filled": -5.15, "lowest_empty": -2.68}}, "dipole_e_Å": -0.01}, {"state": "the first arriving gas", "is": "a molecule of H₂O", "lengths_Å": {"O85–H86": 0.96}, "stiff_vibrations_per_cm": [1629, 3778, 3882], "bonded_neighbours_Å": {"O85": "H86 0.96, H87 0.96", "H86": "O85 0.96"}, "hirshfeld_charges_e": {"O85": -0.31, "H86": 0.15}, "homo_lumo_gap_eV": {"r²SCAN+rVV10": 7.19, "HSE06-D3(BJ)": 7.95}}, {"state": "the second arriving gas", "is": "a molecule of H₂O", "lengths_Å": {"O88–H89": 0.96}, "stiff_vibrations_per_cm": [1629, 3778, 3882], "bonded_neighbours_Å": {"O88": "H89 0.96, H90 0.96", "H89": "O88 0.96"}, "hirshfeld_charges_e": {"O88": -0.31, "H89": 0.15}, "homo_lumo_gap_eV": {"r²SCAN+rVV10": 7.19, "HSE06-D3(BJ)": 7.95}}, {"state": "the path's start", "is": "a minimum", "energy_eV": -0.53, "lengths_Å": {"Ge49–O85": 5.39, "O88–H86": 1.88, "H73–H89": 1.92, "O85–H86": 0.97, "O88–H89": 0.97, "Ge49–H73": 1.55}, "bonded_neighbours_Å": {"Ge49": "H73 1.55, Ge55 2.43, Ge57 2.43, Ge45 2.44", "H73": "Ge49 1.55", "O85": "H87 0.96, H86 0.97", "H86": "O85 0.97", "O88": "H90 0.96, H89 0.97", "H89": "O88 0.97"}, "hirshfeld_charges_e": {"Ge49": 0.06, "H73": -0.07, "O85": -0.3, "H86": 0.1, "O88": -0.25, "H89": 0.14}, "gap_eV": {"r²SCAN+rVV10": 2.13, "HSE06-D3(BJ)": 2.47}, "dipole_e_Å": 0.03}, {"state": "the saddle", "is": "a saddle", "energy_eV": 1.08, "lengths_Å": {"Ge49–O85": 1.96, "O88–H86": 1.17, "H73–H89": 1.07, "O85–H86": 1.24, "O88–H89": 1.17, "Ge49–H73": 1.84}, "angles_deg": {"H86–O85–Ge49": 112, "H73–Ge49–O85": 79, "O85–H86–O88": 160, "H89–O88–H86": 84, "O88–H89–H73": 159, "Ge49–H73–H89": 125}, "imaginary_wavenumber_per_cm": 1268, "bonded_neighbours_Å": {"Ge49": "H73 1.84, O85 1.96, Ge57 2.44, Ge55 2.45, Ge45 2.59", "H73": "Ge49 1.84", "O85": "H87 0.97, H86 1.24, Ge49 1.96", "H86": "O88 1.17, O85 1.24", "O88": "H90 0.97, H89 1.17, H86 1.17", "H89": "O88 1.17"}, "hirshfeld_charges_e": {"Ge49": 0.17, "H73": -0.11, "O85": -0.22, "H86": 0.11, "O88": -0.2, "H89": 0.06}, "gap_eV": {"r²SCAN+rVV10": 2.0, "HSE06-D3(BJ)": 2.36}, "dipole_e_Å": 0.2}, {"state": "the path's end", "is": "a minimum", "energy_eV": -0.47, "lengths_Å": {"Ge49–O85": 1.83, "O88–H86": 0.97, "H73–H89": 0.75, "O85–H86": 1.82, "O88–H89": 2.53, "Ge49–H73": 4.07}, "stiff_vibrations_per_cm": [1641, 2076, 2106, 3550, 3735, 3835, 4324], "bonded_neighbours_Å": {"Ge49": "O85 1.83, Ge55 2.44, Ge57 2.44, Ge45 2.45", "H73": "H89 0.75", "O85": "H87 0.97, Ge49 1.83", "H86": "O88 0.97", "O88": "H90 0.96, H86 0.97", "H89": "H73 0.75"}, "hirshfeld_charges_e": {"Ge49": 0.17, "H73": -0.02, "O85": -0.28, "H86": 0.1, "O88": -0.29, "H89": -0.01}, "gap_eV": {"r²SCAN+rVV10": 2.12, "HSE06-D3(BJ)": 2.47}, "dipole_e_Å": -0.16}, {"state": "the surface after the step", "is": "a minimum", "lengths_Å": {"Ge49–O85": 1.81}, "stiff_vibrations_per_cm": [2062, 2074, 3739], "bonded_neighbours_Å": {"Ge49": "O85 1.81, Ge55 2.43, Ge57 2.44, Ge45 2.45", "O85": "H87 0.97, Ge49 1.81"}, "hirshfeld_charges_e": {"Ge49": 0.17, "O85": -0.31}, "gap_eV": {"r²SCAN+rVV10": 2.12, "HSE06-D3(BJ)": 2.47}, "band_edges_from_the_vacuum_eV": {"r²SCAN+rVV10": {"highest_filled": -5.12, "lowest_empty": -3.0}, "HSE06-D3(BJ)": {"highest_filled": -5.3, "lowest_empty": -2.83}}, "dipole_e_Å": -0.12}, {"state": "the first leaving gas", "is": "a molecule of H₂", "lengths_Å": {"H73–H89": 0.74}, "stiff_vibrations_per_cm": [4379], "bonded_neighbours_Å": {"H73": "H89 0.74", "H89": "H73 0.74"}, "hirshfeld_charges_e": {"H73": 0.0, "H89": 0.0}, "homo_lumo_gap_eV": {"r²SCAN+rVV10": 10.86, "HSE06-D3(BJ)": 11.47}}, {"state": "the second leaving gas", "is": "a molecule of H₂O", "lengths_Å": {"O88–H86": 0.96}, "stiff_vibrations_per_cm": [1637, 3783, 3886], "bonded_neighbours_Å": {"H86": "O88 0.96", "O88": "H86 0.96, H90 0.96"}, "hirshfeld_charges_e": {"H86": 0.15, "O88": -0.31}, "homo_lumo_gap_eV": {"r²SCAN+rVV10": 7.19, "HSE06-D3(BJ)": 7.96}}]}, "structures": {"about": "Positions in Å of the reacting groups and the atoms that hold them, with the vacuum along +z. The minima and saddles are r²SCAN+rVV10's. The slab is periodic in its plane, so two bonded atoms may be printed a cell apart.", "the path's start": "Ge45 5.99 -0.02 13.22; Ge49 6.00 1.43 15.18; Ge55 4.00 2.81 15.21; Ge57 8.00 2.81 15.20; H73 6.03 0.51 16.44; O85 5.59 -2.96 18.28; H86 5.21 -2.09 18.49; H87 6.00 -3.26 19.10; O88 4.45 -0.37 18.64; H89 4.89 0.12 17.93; H90 3.52 -0.40 18.37", "the saddle": "Ge45 6.00 0.11 13.36; Ge49 6.01 1.59 15.49; Ge55 3.93 2.85 15.22; Ge57 8.07 2.87 15.23; H73 5.95 2.23 17.22; O85 6.01 -0.09 16.50; H86 6.05 0.10 17.72; H87 6.67 -0.72 16.18; O88 6.06 0.65 18.75; H89 5.99 1.62 18.09; H90 5.21 0.54 19.19", "the path's end": "Ge45 6.00 0.00 13.22; Ge49 6.01 1.45 15.19; Ge55 3.98 2.80 15.28; Ge57 8.03 2.82 15.22; H73 6.34 3.63 18.61; O85 5.97 0.35 16.64; H86 4.74 0.86 17.88; H87 6.74 -0.23 16.69; O88 4.02 1.36 18.30; H89 5.75 3.17 18.68; H90 3.45 0.70 18.70"}, "run_times": ["search for the step's paths with the learned potential PET-MAD and D3(BJ) (90 atoms): 2,048 s on 16 vCPUs (AMD EPYC).", "starts for a second search with the learned potential PET-MAD and D3(BJ) (90 atoms): 253 s on 8 vCPUs (AMD EPYC).", "searches for saddles and their ends with a learned potential, and not DFT (90 atoms): 77 s on one shared H100.", "single points on a second search's paths with the learned potential PET-MAD and D3(BJ) (90 atoms): 41 s on 4 vCPUs (AMD EPYC).", "search for the lowest product with the learned potential PET-MAD and D3(BJ), 2 runs (87 to 90 atoms): 163 to 188 s each on 16 vCPUs (AMD EPYC).", "first guesses at the step's saddles with the learned potential PET-MAD and D3(BJ) (87 atoms): 349 s on 16 vCPUs (AMD EPYC).", "relaxations with a learned potential, and not DFT (85 atoms): 6 s on one shared H100.", "checks of the proposed structures with the learned potential PET-MAD and D3(BJ) (87 atoms): 26 s on 8 vCPUs (AMD EPYC).", "single points of a molecule or a capped cluster in HSE06-D3(BJ), ωB97M-V, r²SCAN+rVV10, in a triple-zeta basis, in PySCF, 8 runs (2 to 20 atoms): 5 to 186 s each on 8 vCPUs (AMD EPYC, Intel Xeon).", "CCSD(T) of a molecule or a capped cluster in a triple-zeta basis, with MP2 in a quadruple-zeta one, in PySCF, 5 runs (14 to 20 atoms): 302 to 1,647 s each on 16 vCPUs (AMD EPYC, Intel Xeon).", "CCSD(T) of a molecule or a capped cluster in a triple-zeta basis, with MP2 in a quadruple-zeta one, in PySCF, 3 runs (2 to 3 atoms): 5 to 8 s each on 8 vCPUs (AMD EPYC, Intel Xeon)."]}